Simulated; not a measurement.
{"formula": "Pd2RhTe2", "space_group": "Ibam", "property": "plasma frequency and Fermi velocity", "method": {"name": "r²SCAN", "program": "The DFT code and BoltzTraP2 26.3.1", "known_error": "In our tests on 28 metals, its plasma frequencies missed the measured ones by 13% in the median and were mostly too high, most of all in the magnets Fe and FeSn, at 1.7 and 2.6 times the measured."}, "notes": ["BoltzTraP2 interpolated the bands from 520 irreducible k-points. The sums over the Fermi surface are at 300 K, without spin–orbit coupling. The plasma frequency is Drude's, unscreened. All electrons are taken to have one mean free path λ, which isn't calculated. Correlations that make electrons heavier are left out."], "values": {"plasma_frequency_eV": 3.64, "rms_fermi_velocity_1e5_m_per_s": 5.48, "resistivity_times_mean_free_path_1e-16_ohm_m2": 21.8, "lowest_plasma_frequency_eV": 3.26, "highest_plasma_frequency_eV": 3.84, "resistivity_times_mean_free_path_along_best_axis_1e-16_ohm_m2": 17.9, "resistivity_times_mean_free_path_along_worst_axis_1e-16_ohm_m2": 24.5}, "structure": {"cell": {"a": 6.431, "b": 10.956, "c": 5.534}, "sites": [["Pd", "8j", 0.138, 0.391, 0], ["Rh", "4a", 0, 0, 0.25], ["Te", "8j", 0.2338, 0.145, 0]], "relaxed_in": "r²SCAN", "starting_structure": "a calculated one from the Open Quantum Materials Database"}, "ground_state": {"method": "r²SCAN", "program": "dft", "energy_above_hull_meV_per_atom": 0, "magnetic_order": "none"}, "notes_on_the_results": {"notes": ["The plasma frequency is 3.84 eV along c, 3.79 along b and 3.26 along a, with a root mean square of 3.64. On their own k-mesh, these sums have 0.33 states per eV and atom at the Fermi level.", "The resistivity times λ is 17.9 × 10⁻¹⁶ Ω m² along c, 24.3 along b and 24.5 along a, with a harmonic mean of 21.8."]}, "run_times": {"this_property": ["r²SCAN single point with band energies, 5 runs (10 atoms, 240 k-points): from 9 s (bands at 77 k-points) to 27 s (bands at 520 k-points) on 16 vCPUs (AMD EPYC), summing to 92 s.", "BoltzTraP2, band interpolation and Boltzmann transport, 3 runs (10 atoms, 6 bands): from 4 s (77 irreducible k-points) to 6 s (520 irreducible k-points) on 4 vCPUs (Intel Xeon), summing to 15 s.", "Together these used 26 vCPU-minutes."]}}